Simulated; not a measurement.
{"formula": "YAuS2", "space_group": "P6_3/mmc", "property": "Mössbauer parameters", "of": {"nucleus": "197Au"}, "method": {"name": "r²SCAN+rVV10", "program": "dft", "known_error": "Those of linear gold(I) were 11 to 38% too small, and those of square-planar gold(III) up to 1.9 mm/s off, most of all where the measured one is near zero."}, "notes": ["Spin–orbit coupling is left out, which can move the gradients at and beside Au. In our tests it moved some heavy elements' by next to nothing, and Bi's in Bi₂Se₃ by over half.", "The remaining notes are on the crystal's structure and ground state.", "The gap in r²SCAN+rVV10 is typically 20 to 30% too narrow, by our tests.", "With spin–orbit coupling a gap in r²SCAN+rVV10 is usually too narrow, so it needn't be nearer the real one than the gap without."], "caution": "The crystal's structure or ground state is in some doubt; see the notes after the results.", "structure": {"cell": {"a": 4.061, "c": 14.715}, "sites": [["Y", "2a", 0, 0, 0], ["Au", "2c", "1/3", "2/3", 0.25], ["S", "4f", "1/3", "2/3", 0.0951]], "relaxed_in": "r²SCAN+rVV10", "starting_structure": "a calculated one, made by putting other elements into a structure from the Materials Project or the Crystallography Open Database and relaxing it with the learned potential PET-OMat"}, "values": {"sites": {"Au": {"isomer_shift_mm_per_s": null, "quadrupole_splitting_mm_per_s": -5.14, "Vzz_1e21_V_per_m2": -48.5, "asymmetry": 0, "Vzz_axis": "along c (towards a neighbouring S)"}}}, "ground_state": {"method": "r²SCAN+rVV10", "program": "dft", "energy_above_hull_meV_per_atom": 79, "magnetic_order": "none"}, "notes_on_the_results": {"notes": ["The parameters are for atoms at rest. Velocities are for the γ ray of 77.3 keV. The splitting has the sign of eQVzz, for the ground level's tabulated quadrupole moment Q of +547 mb (Stone, IAEA, INDC(NDS)-0833, 2021).", "At Au the isomer shift comes out as +1.49 mm/s.", "By Löwdin's projections in the DFT code, Au's d orbitals hold 9.70 electrons, and dxy + dx²−y² − (dxz + dyz)/2 − dz² is +0.25, with z along the axis of Vzz. These counts move charge from anions to cations, so they compare only between sites with like neighbours, and to about 0.03 electron. A positive imbalance makes Vzz more positive, but uneven p orbitals, which aren't counted, often outweigh it.", "The isomer shift is against a source in Pt, from the density at the nucleus by a straight line that is fitted to the measured shifts of 12 sites. It misses those by nearly a fifth of their range, so the shift isn't given as a value.", "The remaining notes are on the crystal's structure and ground state.", "Another structure of this formula, one built by analogy with a form of YCuS₂, in space group Pnma, lies 38 meV per atom below the crystal."]}, "run_times": {"this_property": ["r²SCAN+rVV10 single point with electric field gradients (8 atoms, 243 k-points): 19 s on 4 vCPUs (Intel Xeon).", "r²SCAN+rVV10 single point (8 atoms, 243 k-points): 10 s on 4 vCPUs (AMD EPYC).", "Together these used 1.9 vCPU-minutes."]}}